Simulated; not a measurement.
{"formula": "V6Ni16Si7", "space_group": "Fm-3m", "property": "electric field gradients and quadrupole couplings", "method": {"name": "r²SCAN", "program": "our DFT code", "known_error": "In our tests on 74 crystals, none a known magnet or with a U, 83 quadrupole couplings lay typically 10% from the measured ones, but small ones can be far off, and in four salts with nearly degenerate d orbitals Fe's Mössbauer splittings were mostly 1.6 to 3 times too large."}, "notes": ["The gradients are for atoms at rest. Vzz is the tensor's principal value of largest size. A coupling is the size of eQVzz/h, for the isotope's tabulated quadrupole moment Q (Stone, IAEA, INDC(NDS)-0833, 2021). A site's number counts its element's sites in the structure's order.", "The remaining notes are on the crystal's structure and ground state.", "r²SCAN can give a metal moments that are too large, or that the real one lacks, and can choose the wrong order."], "caution": "Some of these results are doubtful; see the notes after them.", "values": {"sites": {"V": {"Vzz_1e21_V_per_m2": 4.06, "asymmetry": 0.27, "Vzz_axis": "along ⟨100⟩", "isotope": "51V", "quadrupole_coupling_size_MHz": 5.1, "highest_NQR_line_MHz": 1.08}, "Ni1": {"Vzz_1e21_V_per_m2": -2.14, "asymmetry": 0.09, "isotope": "61Ni", "quadrupole_coupling_size_MHz": 8.37, "highest_NQR_line_MHz": 4.19}, "Ni2": {"Vzz_1e21_V_per_m2": 1.38, "asymmetry": 0.35, "isotope": "61Ni", "quadrupole_coupling_size_MHz": 5.39, "highest_NQR_line_MHz": 2.75}, "Si1": {"Vzz_1e21_V_per_m2": 0.0}, "Si2": {"Vzz_1e21_V_per_m2": -3.26, "asymmetry": 0.32}}}, "structure": {"cell": {"a": 10.997}, "sites": [["V", "24e", 0.303, 0, 0], ["Ni", "32f", 0.117, 0.117, 0.117], ["Ni", "32f", 0.3324, 0.3324, 0.3324], ["Si", "4a", 0, 0, 0], ["Si", "24d", 0, 0.25, 0.25]], "relaxed_in": "r²SCAN", "starting_structure": "a calculated one from the Materials Project"}, "ground_state": {"method": "r²SCAN", "program": "our DFT code", "energy_above_hull_meV_per_atom": 0, "magnetic_order": "ferrimagnetic"}, "notes_on_the_results": {"notes": ["By Löwdin's projections, V's d orbitals hold 3.87 electrons, and dxy + dx²−y² − (dxz + dyz)/2 − dz² is +0.14, with z along the axis of Vzz. These counts move charge from anions to cations, so they compare only between sites with like neighbours, and to about 0.03 electron. A positive imbalance makes Vzz more positive, but uneven p orbitals, which aren't counted, often outweigh it.", "The gradient at Ni1 and Ni2 is less sure than the known error says. In our repeats of gradients over 0.3 × 10²¹ V/m² that passed our other checks, our DFT code's and VASP's sizes differed by over a quarter at 17 of 48 sites of Ni and 12 of 44 of Ir, against 4% of all others.", "At Ni1, Ni2 and Si2, a coarser mesh of k-points may change the gradient by up to a quarter, or by 0.04 × 10²¹ V/m² where it is small.", "The gradients are those of the magnetic state, whose order, uneven filling of the orbitals or slight distortion can give a site a gradient or an asymmetry that the structure's symmetry forbids. Where it makes a site's atoms differ, the largest is given. Vzz runs from +3.80 to +4.06 at V and from −3.26 to −3.16 at Si2. An NQR line leaves out the hyperfine field of that order, which would split it.", "The remaining notes are on the crystal's structure and ground state.", "A non-collinear magnetic order, of which none was calculated, is likely to be lower.", "In its magnetic order, a distortion shifts atoms by up to 0.02 Å, which is averaged out in the structure that is given."]}, "run_times": {"this_property": ["Our DFT code, r²SCAN single point with electric field gradients, 2 runs (29 atoms, spin-polarised): 58 s (192 k-points) and 89 s (7×7×7 k-mesh) on 16 vCPUs (AMD EPYC).", "Our DFT code, r²SCAN single point (29 atoms, 7×7×7 k-mesh, spin-polarised): 1.7 min on 16 vCPUs (AMD EPYC).", "Together these used 67 vCPU-minutes."]}}